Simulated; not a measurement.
{"formula": "NdMn12", "space_group": "I-4m2", "property": "relaxed structure and formation energy", "method": {"name": "r²SCAN", "program": "our DFT code", "known_error": "On magnetic metals in our tests, it missed measured formation enthalpies by 0.08 eV per atom and volumes by 2% on average. Its competing phases and elements may have used one too. Put on one zero, their energies agreed within 0.13 meV per atom in nine of ten, but about one magnetic run in fifty ended in another state."}, "notes": ["A learned potential took the relaxation's first steps, and DFT finished it. No distortion of lower symmetry was looked for, except any that an order of spins or orbitals brings, so the crystal may be unstable against one.", "The hull is built from a list of measured and predicted phases of these elements, in the same method. Most of those were relaxed by a learned potential and then loosely by DFT, which in a few left the potential's cell as it was.", "The states at the Fermi level are averaged over about 0.1 eV.", "A label such as Mn1 counts that element's sites, in the structure's order.", "Nd is calculated as trivalent, with its 4f electrons held in the core, so their moment and levels are left out. Its PAW file is pslibrary's, regenerated with an added f projector that was set by agreement with VASP.", "Holding 4f in the core leaves false steps in formation energy from one lanthanide to the next. The energy above the hull mostly cancels these steps. A frozen 4f shell overstates the lanthanides' contraction. In our r²SCAN tests against measured cells, insulators' volumes were typically 2% too large with Pr or Nd and 1 to 2% too small with Dy to Tm, against 0.5% too large with Y, La or Lu.", "r²SCAN can give a metal moments that are too large, or that the real one lacks, and can choose the wrong order.", "r²SCAN's large moments on Mn made several metals' volumes over 5% too large in our tests."], "caution": "Some of these results are doubtful; see the notes after them.", "values": {"formation_energy_eV_per_atom": -0.007, "energy_above_hull_meV_per_atom": 9, "band_gap_eV": 0.0, "states_at_fermi_level_per_eV_per_atom": 0.43, "unenhanced_sommerfeld_coefficient_mJ_per_K2_per_mol_of_atoms": 1.02, "density_g_per_cm3": 6.27, "volume_Å3_per_atom": 16.38, "magnetic_order_without_4f_moments": "antiferromagnetic", "kind_of_order_is_decided_in_this_method": false, "net_moment_without_4f_moments_μB_per_formula_unit": 0.0, "dimensions_of_bonding": 3, "is_polar": false, "nearest_neighbours_Å": {"Mn–Mn": 2.53, "Nd–Mn": 3.19}, "neighbours": {"Nd": "20 Mn at 3.19 to 3.48 Å", "Mn1": "10 Mn at 2.53 to 2.83 Å and 2 Nd at 3.48 Å [icosahedron]", "Mn2": "10 Mn at 2.53 to 3.00 Å and 2 Nd at 3.19 and 3.41 Å [distorted icosahedron]", "Mn3": "11 Mn at 2.69 to 2.87 Å and 1 Nd at 3.24 Å"}, "lowest_mixture_of_other_formulas": [{"formula": "Mn", "share_of_atoms": 0.538}, {"formula": "NdMn5", "space_group": "Amm2", "share_of_atoms": 0.462, "formation_energy_eV_per_atom": -0.036, "structure_is_by_analogy": true}], "energy_above_that_mixture_meV_per_atom": 9}, "measured": ["Measured at an unlisted temperature, in space group I4/mmm: a = 8.660 Å and c = 4.810 Å (Zeitschrift für Kristallographie 124, 152, 1967; COD 8104221). The relaxed volume is 18.1% larger. The relaxed crystal is less symmetric than the measured one: its cell's shape differs by strains of up to 0.3%, and its atoms are displaced by up to 0.19 Å.", "Measured on NdMn12 (I4/mmm): volume 13.87 Å³/atom (diffraction)."], "structure": {"cell": {"a": 9.167, "c": 5.069}, "sites": [["Nd", "2a", 0, 0, 0], ["Mn", "8h", 0.2455, 0.7455, 0.25], ["Mn", "8i", 0.2306, 0, 0.528], ["Mn", "8i", 0.3533, 0, 0.0384]], "relaxed_in": "r²SCAN", "before_relaxation": {"source": "a measured one from the Crystallography Open Database", "space_group": "I4/mmm", "cell": {"a": 8.66, "c": 4.81}, "sites": [["Nd", "2a", 0, 0, 0], ["Mn", "8f", 0.25, 0.25, 0.25], ["Mn", "8i", 0.36, 0, 0], ["Mn", "8j", 0.28, 0.5, 0]]}}, "notes_on_the_results": {"notes": ["Its volume ends 18% larger than in the measured structure from which it began, which is beyond the usual error.", "The crystal's relaxation began in space group I4/mmm with 13 atoms in the primitive cell, and didn't keep that symmetry.", "The formation energy is relative to double hcp Nd and antiferromagnetic δ-Mn (lower in r²SCAN than its usual form).", "No other structure of this formula was found to lie lower.", "The magnetic order is undecided, since the runs disagree on how the lowest states rank.", "Against the structure on which the magnetic orders were first compared, the lowest one's relaxation strains the crystal by up to 1.8% and shifts atoms by up to 0.20 Å."]}, "run_times": {"relaxation_and_ground_state": ["The learned potential PET-OMat, first guess at the structure, which DFT may not use (13 atoms): 8 s on 4 vCPUs (Intel Xeon).", "Our DFT code, r²SCAN single point (13 atoms, 81 k-points, spin-polarised): 5.0 min on 4 vCPUs (AMD EPYC).", "Our DFT code, r²SCAN relaxation, 8 runs (spin-polarised): from 13 s (13 atoms, 160 k-points, 2 steps) to 2.9 min (26 atoms, 80 k-points, 8 steps) on 16 vCPUs (AMD EPYC), summing to 8.4 min.", "Our DFT code, r²SCAN single point, 4 runs (13 atoms, 256 k-points, spin-polarised, light settings): 21 to 24 s each on 4 vCPUs (AMD EPYC), summing to 88 s.", "Our DFT code, r²SCAN single point, 56 runs (spin-polarised): from 10 s (13 atoms, 256 k-points, light settings) to 98 s (26 atoms, 250 k-points) on 16 vCPUs (AMD EPYC), summing to 24 min.", "Our DFT code, r²SCAN single point with band energies (26 atoms, 250 k-points, bands at 78 k-points, spin-polarised): 2.6 min on 16 vCPUs (AMD EPYC).", "Together these used 9.9 vCPU-hours."]}}